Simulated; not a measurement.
{"formula": "RbK3As2O5", "space_group": "Cm", "property": "refractive index and optical absorption", "method": {"name": "r²SCAN by independent particles, moved to HSE06's gap, without excitons, local fields, phonons or spin–orbit coupling", "program": "dft", "known_error": "In our tests on 54 crystals with direct gaps over 1.2 eV, it missed the refractive index measured below the gap by 3% on average, while Abbe numbers were about a quarter too high, and absorption near the edge was often only half the measured."}, "notes": ["The remaining notes are on the crystal's structure and ground state.", "The gap in r²SCAN is typically 20 to 30% too narrow, by our tests."], "structure": {"cell": {"a": 9.362, "b": 6.345, "c": 7.441, "beta": 99.36}, "sites": [["Rb", "2a", 0, 0, 0], ["K", "2a", 0.0037, 0, 0.5081], ["K", "2a", 0.3313, 0, 0.3548], ["K", "2a", 0.6614, 0, 0.6481], ["As", "2a", 0.3669, 0, 0.8371], ["As", "2a", 0.6591, 0, 0.1976], ["O", "2a", 0.5588, 0, 0.9627], ["O", "4b", 0.0869, 0.2868, 0.2973], ["O", "4b", 0.3825, 0.2124, 0.6959]], "relaxed_in": "r²SCAN", "starting_structure": "a calculated one from the Open Quantum Materials Database"}, "values": {"refractive_index_at_long_wavelengths": 1.71, "electronic_permittivity": 2.92, "refractive_index_at_589_nm": 1.74, "refractive_index_at_589_nm_by_polarisation": {"at 25° from a": 1.69, "along b": 1.75, "at 35° from c": 1.78}, "birefringence_at_long_wavelengths": 0.078, "birefringence_at_589_nm": 0.094, "abbe_number": 27, "onset_of_direct_absorption_at_1_per_μm_eV": 4.64, "onset_above_band_gap_eV": 0.09, "onset_of_direct_absorption_at_10_per_μm_eV": 4.81, "direct_absorption_at_589_nm_per_μm": 0, "efficiency_of_an_ideal_solar_cell_0.5_μm_thick_by_direct_absorption_percent": 0.0}, "ground_state": {"method": "r²SCAN", "program": "dft", "energy_above_hull_meV_per_atom": 27, "magnetic_order": "none"}, "notes_on_the_results": {"notes": ["Every transition is moved up by 0.80 eV, which makes the least direct gap 4.62 eV, as in HSE06. The band gap in HSE06 is 4.55 eV, and without phonons nothing is absorbed between the two.", "The transition across r²SCAN's least direct gap, at Γ, is weak: its Kane energy 2|p|²/m is 0.79 eV, as a mean over polarisations. The first transition at that point whose mean Kane energy is 1 eV or more lies 2.99 eV higher.", "Some polarisation reaches 1 per μm at 4.62 eV, and at 4.80 eV all of them do, a spread of 0.18 eV. The first polarisation lies at 26° from c and the last along b, 90° apart.", "Up to 12 eV, the mean ε₂, smoothed by 0.1 eV, has peaks of 2.7 at 5.0 eV, 2.1 at 6.4 eV and 3.6 at 10.1 eV.", "The onsets share the error of HSE06's gap. In our tests on crystals other than halides to which it gave 4 to 6 eV, HSE06 missed 14 measured band gaps by 0.4 eV on average, nearly always too narrow, and 28 edges of absorption by as much, either way."]}, "run_times": {"this_property": ["HSE06 single point with band energies (11 atoms, 30 k-points, bands at 4 k-points): 14 s on 16 vCPUs (AMD EPYC).", "r²SCAN single point with independent-particle optics (11 atoms, 75 k-points, 91 bands, k·p interpolation between the k-points): 30 s on 4 vCPUs (AMD EPYC).", "r²SCAN single point with independent-particle optics (11 atoms, 75 k-points, 1 k-point for the optics, 23 empty bands): 14 s on 4 vCPUs (AMD EPYC).", "Together these used 6.7 vCPU-minutes."]}}